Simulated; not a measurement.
{"formula": "Y2NpPuO8", "space_group": "Pmmm", "property": "magnetic ground state among collinear orders", "method": {"name": "r²SCAN", "program": "dft", "known_error": "On compounds of Ce, Yb and the actinides in our tests, it told rightly whether a magnet has a net moment or is an antiferromagnet in 29 of 41, and gave moments to 30 of 43 that have no magnetic order."}, "notes": ["The moments are spins alone, and a site's is that within a sphere whose radius is about 0.4 of its atom's shortest bond.", "A label such as O1 counts that element's sites, in the structure's order.", "The values with spin–orbit coupling rest on a further run, with no atom moved and the spins started along c. All the others leave it out. A small change in an actinide's spin doesn't show that the coupling matters little.", "A partly filled 5f shell has several states in r²SCAN, and a calculation can end in one that is up to 0.1 eV per atom above the lowest, with another gap and another ranking of the magnetic orders.", "The moments on neptunium and plutonium are the spins alone, without the orbital moment, which opposes the spin and is usually as large or larger. The real moments on neptunium and plutonium, and their order, may be quite different, or they may vanish.", "r²SCAN puts the filled 5f levels of neptunium and plutonium too high and the empty ones too low, so the real gap may be much wider than r²SCAN's, as it was by 1.5 to 2 eV in our tests of three dioxides.", "The ground state's two gaps alone don't show whether spin–orbit coupling has inverted the bands.", "With spin–orbit coupling a gap in r²SCAN is usually too narrow, unless the bands are inverted, so it needn't be nearer the real one than the gap without."], "caution": "Some of these results are doubtful; see the notes after them.", "values": {"magnetic_order": "ferromagnetic", "kind_of_order_is_decided_in_this_method": false, "net_moment_μB_per_formula_unit": 5.0, "magnetisation_T": 0.39, "site_moments_μB": {"Np": 1.32, "Pu": 3.53, "O1": -0.05, "O2": -0.04, "O3": -0.08}, "with_spin_orbit": {"sizes_of_spin_moments_μB": {"Np": 1.24, "Pu": 3.33}, "net_spin_moment_μB_per_formula_unit": 4.78}, "without_it_on_the_same_k_points": {"sizes_of_spin_moments_μB": {"Np": 1.32, "Pu": 3.53}, "net_spin_moment_μB_per_formula_unit": 5.0}, "list_of_orders": [{"order": "parallel spins", "energy_meV_per_magnetic_atom": 0}, {"order": "spins opposed in none of the Np–Pu pairs at 3.73 Å, none of the Np–Np pairs at 3.80 Å and all at 5.33 Å", "energy_meV_per_magnetic_atom": 0.9}, {"order": "spins opposed in none of the Np–Pu pairs at 3.73 Å, half of the Np–Np pairs at 3.80 Å and none at 5.33 Å", "energy_meV_per_magnetic_atom": 23}, {"order": "spins opposed in all of the Np–Pu pairs at 3.73 Å, none of the Np–Np pairs at 3.80 Å and all at 5.33 Å (1.0 μB on Np)", "energy_meV_per_magnetic_atom": 53}]}, "structure": {"cell": {"a": 3.797, "b": 5.327, "c": 7.452}, "sites": [["Y", "2q", 0, 0, 0.2494], ["Np", "1f", 0.5, 0.5, 0], ["Pu", "1h", 0.5, 0.5, 0.5], ["O", "2m", 0, 0.2683, 0], ["O", "2n", 0, 0.2558, 0.5], ["O", "4v", 0.5, 0.2614, 0.2357]], "relaxed_in": "r²SCAN", "starting_structure": "a calculated one from the Alexandria database"}, "ground_state": {"method": "r²SCAN", "program": "dft", "energy_above_hull_meV_per_atom": 26}, "notes_on_the_results": {"notes": ["By their coarse meshes of k-points, the list's energies can be several meV off.", "The magnetic order is undecided, since the lowest states are too close to rank with confidence. One of them has opposed spins and no net moment, and the values are for another.", "This is the lowest state found from 13 collinear starts. The list's distances and energies, per Np or Pu atom, are from rougher runs with fewer k-points, on the structure relaxed from parallel spins. With the full k-points, and relaxed only where that promised a gain, the best other state lies 0.9 meV per Np or Pu atom higher. The gap depends on the order: in r²SCAN and on the same k-points, another state, with opposed spins and no net moment, has a gap that is 0.06 eV wider. The list leaves out further states, from +25 up."]}}